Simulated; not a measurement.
{"formula": "YPd4In2Al", "space_group": "R-3m", "property": "plasma frequency and Fermi velocity", "method": {"name": "r²SCAN", "program": "The DFT code and BoltzTraP2 26.3.1", "known_error": "In our tests on 28 metals, its plasma frequencies missed the measured ones by 13% in the median and were mostly too high, most of all in the magnets Fe and FeSn, at 1.7 and 2.6 times the measured."}, "notes": ["BoltzTraP2 interpolated the bands from 1030 irreducible k-points. The sums over the Fermi surface are at 300 K, without spin–orbit coupling. The plasma frequency is Drude's, unscreened. All electrons are taken to have one mean free path λ, which isn't calculated. Correlations that make electrons heavier are left out."], "structure": {"cell": {"a": 4.61, "c": 23.145}, "sites": [["Y", "3a", 0, 0, 0], ["Pd", "6c", 0, 0, 0.1308], ["Pd", "6c", 0, 0, 0.392], ["In", "6c", 0, 0, 0.25], ["Al", "3b", 0, 0, 0.5]], "relaxed_in": "r²SCAN", "starting_structure": "a calculated one from the Alexandria database"}, "values": {"plasma_frequency_eV": 5.87, "rms_fermi_velocity_1e5_m_per_s": 8.09, "resistivity_times_mean_free_path_1e-16_ohm_m2": 11.9, "lowest_plasma_frequency_eV": 5.33, "highest_plasma_frequency_eV": 6.12, "resistivity_times_mean_free_path_along_best_axis_1e-16_ohm_m2": 10.9, "resistivity_times_mean_free_path_along_worst_axis_1e-16_ohm_m2": 14.3}, "ground_state": {"method": "r²SCAN", "program": "dft", "energy_above_hull_meV_per_atom": 62, "magnetic_order": "none"}, "notes_on_the_results": {"notes": ["The plasma frequency is 6.12 eV in the ab plane and 5.33 along c, with a root mean square of 5.87. On their own k-mesh, these sums have 0.36 states per eV and atom at the Fermi level.", "The resistivity times λ is 10.9 × 10⁻¹⁶ Ω m² in the ab plane and 14.3 along c, with a harmonic mean of 11.9."]}, "run_times": {"this_property": ["r²SCAN single point with band energies, 2 runs (8 atoms, 392 k-points): 17 s (bands at 58 k-points) and 21 s (bands at 144 k-points) on 4 vCPUs (AMD EPYC).", "r²SCAN single point with band energies, 5 runs (8 atoms, 392 k-points): from 12 s (bands at 396 k-points) to 24 s (bands at 1,030 k-points) on 16 vCPUs (AMD EPYC), summing to 83 s.", "BoltzTraP2, band interpolation and Boltzmann transport, 4 runs (8 atoms, 5 bands): from 10 s (58 irreducible k-points) to 14 s (1,030 irreducible k-points) on 4 vCPUs (Intel Xeon), summing to 45 s.", "Together these used 28 vCPU-minutes."]}}